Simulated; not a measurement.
{"formula": "Sc3Mg2Pd4", "space_group": "P-3m1", "property": "electric field gradients and quadrupole couplings", "method": {"name": "r²SCAN", "program": "our DFT code", "known_error": "In our tests on 74 crystals, 83 quadrupole couplings of various elements lay typically 10% from the measured ones, and within 25% four times in five, though small ones can be far off."}, "notes": ["The gradients are for atoms at rest. Vzz is the tensor's principal value of largest size. A coupling is the size of eQVzz/h, for the isotope's tabulated quadrupole moment Q (Stone, IAEA, INDC(NDS)-0833, 2021). A site's number counts its element's sites in the structure's order."], "caution": "Some of these results are doubtful; see the notes after them.", "structure": {"cell": {"a": 4.577, "c": 8.794}, "sites": [["Sc", "1a", 0, 0, 0], ["Sc", "2d", "1/3", "2/3", 0.4078], ["Mg", "2d", "1/3", "2/3", 0.789], ["Pd", "2c", 0, 0, 0.3331], ["Pd", "2d", "1/3", "2/3", 0.1007]], "relaxed_in": "r²SCAN", "starting_structure": "a calculated one from the Alexandria database"}, "values": {"sites": {"Sc1": {"Vzz_1e21_V_per_m2": 0.57, "asymmetry": 0.0, "Vzz_axis": "along c (towards a neighbouring Pd)", "isotope": "45Sc", "quadrupole_coupling_size_MHz": 3.06, "highest_NQR_line_MHz": 0.655}, "Sc2": {"Vzz_1e21_V_per_m2": -0.89, "asymmetry": 0.0, "Vzz_axis": "along c (towards a neighbouring Pd)", "isotope": "45Sc", "quadrupole_coupling_size_MHz": 4.76, "highest_NQR_line_MHz": 1.02}, "Mg": {"Vzz_1e21_V_per_m2": -0.13, "asymmetry": 0.0, "isotope": "25Mg", "quadrupole_coupling_size_MHz": 0.645, "highest_NQR_line_MHz": 0.193}, "Pd1": {"Vzz_1e21_V_per_m2": -6.3, "asymmetry": 0.0, "isotope": "105Pd", "quadrupole_coupling_size_MHz": 100, "highest_NQR_line_MHz": 30.1}, "Pd2": {"Vzz_1e21_V_per_m2": 1.6, "asymmetry": 0.0, "isotope": "105Pd", "quadrupole_coupling_size_MHz": 25.5, "highest_NQR_line_MHz": 7.64}}}, "ground_state": {"method": "r²SCAN", "program": "our DFT code", "energy_above_hull_meV_per_atom": 71, "magnetic_order": "none"}, "notes_on_the_results": {"notes": ["The gradient at Pd1 and Pd2 is what is left of large parts that cancel. In our repeats of gradients over 0.3 × 10²¹ V/m² that passed our other checks, our DFT code's and VASP's sizes differed by over a quarter at 3 of 36 sites of Pd and 12 of 55 of Pt.", "At Mg, Pd1 and Pd2, a coarser mesh of k-points may change the gradient by up to a quarter, or by 0.04 × 10²¹ V/m² where it is small."]}, "run_times": {"this_property": ["Our DFT code, r²SCAN single point with electric field gradients, 2 runs (9 atoms): 11 s (1,536 k-points) and 21 s (3,087 k-points) on 16 vCPUs (AMD EPYC)."]}}